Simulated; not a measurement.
{"formula": "K4PaTa3O12", "space_group": "Im-3m", "property": "point defect", "of": {"defect": "K vacancy"}, "method": {"name": "r²SCAN supercell at one k-point, searched from several starting structures in PBEsol, corrected for its size, and set against HSE06's band edges", "program": "VASP 6.6.1, with our DFT code for the band edges and the permittivity, and pydefect 0.10.1 for the correction"}, "notes": ["The band edges are HSE06's, by our DFT code, 4.1 eV apart. Aligned by the mean electrostatic potential, HSE06's valence-band top lies 0.70 eV below r²SCAN's, and its conduction-band bottom 0.24 eV above r²SCAN's, whose gap is 3.17 eV with the supercell's settings. These values leave out spin–orbit coupling, which narrows the ground state's gap by 0.16 eV. Unless it is said below, a deep level stays put while those edges move, so its depth changes by that edge's shift.", "The remaining notes are on the crystal's structure and ground state.", "Few compounds of Pa have been made, so a missing competing phase is likelier than usual.", "Where empty 5f levels set the gap, that in r²SCAN can be far narrower than a hybrid functional's, and we haven't tested it against measurement.", "With spin–orbit coupling a gap in r²SCAN is usually too narrow, so it needn't be nearer the real one than the gap without."], "caution": "Some of these results are doubtful; see the notes after them.", "structure": {"cell": {"a": 8.171}, "sites": [["K", "8c", 0.25, 0.25, 0.25], ["Pa", "2a", 0, 0, 0], ["Ta", "6b", 0, 0.5, 0.5], ["O", "12d", 0.25, 0, 0.5], ["O", "12e", 0.2618, 0, 0]], "relaxed_in": "r²SCAN", "starting_structure": "a calculated one from the Alexandria database"}, "values": {"stable_charges": null, "transition_levels": null, "formation_energy_with_fermi_level_at_valence_band_top_eV": null, "formation_energy_with_fermi_level_in_mid_gap_eV": null}, "ground_state": {"method": "r²SCAN", "program": "our DFT code", "energy_above_hull_meV_per_atom": 33, "magnetic_order": "none"}, "notes_on_the_results": {"notes": ["By its imaginary polar vibration the perfect crystal would distort at 0 K, and these numbers are for the undistorted form.", "Charges from +1 to −1 were calculated, in a supercell of 80 atoms whose images lie 11.6 Å apart. There, at one mean-value k-point, away from Γ, VASP relaxed seven defect structures with PBEsol, and then, with r²SCAN, the best at each charge that the defect held. A relaxation stops, often at its first step in the second functional, once it is predicted to gain under 4 meV more in the first or 8 meV in the second, and that gain is counted. One that runs out of steps may have up to 50 meV left. The size correction (after Kumagai and Oba) uses a static permittivity taken as over 200. In our DFT code's perturbation theory with r²SCAN a polar vibration is imaginary, at 185i cm⁻¹, so the crystal has no static permittivity of its own, and that vibration is taken as real and very soft.", "In our DFT code's perturbation theory with r²SCAN a polar vibration at Γ is imaginary, at 185i cm⁻¹, so the crystal would distort, unless zero-point motion or heat holds it. The numbers below are for its undistorted form, and may include some of that distortion's gain. Any correction for the cell's size uses a stand-in for its permittivity. So they are printed only as calculated, and, whatever is said below, none counts as a value.", "The defect's levels aren't settled, since the perfect crystal itself gains by the distortion that the defect sets off.", "What follows is what came out all the same, and none of it is settled. Started from the distortion around one of the defect's states, the perfect supercell falls by 0.50 eV in PBEsol, and each state's energy may hold a gain of that kind. As the Fermi level rises through the gap, the defect's charge goes from +1 to 0, then −1. (+1/0) isn't settled: it comes out 0.02 eV above the valence-band top and 4.08 eV below the conduction-band bottom, but would move towards the trapped hole's level by as much as that one is too deep. The crossing (+1/−1) doesn't depend on that, and lies 0.38 eV above the valence-band top. (0/−1) lies 0.73 eV above the valence-band top and 3.37 eV below the conduction-band bottom: its hole traps itself on a single O (one with 4 K and 2 Ta neighbours). That comes from the closed shell's own orbital, counted from the band edge, which avoids the self-interaction that spreads such a carrier. This level moves with that edge, so HSE06's shift is no part of its depth.", "At a charge of −1, its 12 nearest O (at first 2.89 Å away) move about 0.05 Å outwards. At a charge of +1, its 12 nearest O (at first 2.89 Å away) move by up to 0.2 Å outwards and 0.5 Å inwards, and two O have formed a bond of 1.51 Å. At a charge of 0 the defect has the trapped hole. 74% of its orbital is on one O. The O's 2 bonds to Ta, of 1.92 to 2.18 Å, lengthen by between 0.09 and 0.27 Å, and its 4 bonds to K, of 2.89 Å, change by between −0.02 and +0.01 Å.", "Formation energy, not settled: −0.03 eV with the Fermi level in mid-gap (1.27 eV at the valence-band top and −2.09 eV at the conduction-band bottom), under the conditions of growth that favour the defect most, with a chemical potential, counted from the element at 0 K, of −2.58 eV for K, in equilibrium with O₂ gas at 1000 K and 1 bar, solid KPaO₃ from the Materials Project and solid K₂Pa₄O₁₁ (structure by analogy). Under the conditions that favour it least, it costs 2.49 eV more. Where the energy is below zero, the defect would form until it had moved the Fermi level. These energies put the crystal 33 meV per atom above its competing phases of other formulas, so it is taken as level with them, which narrows the chemical potentials' range or fixes them.", "At a charge of 0 the defect can capture an electron from the conduction-band bottom, which frees 3.37 eV. Its luminescence isn't settled, since its levels aren't, so these numbers are only for information. The atoms then move, by 4.5 amu^½ Å in mass-weighted distance, and give 1.39 eV to phonons, so the emission peaks at 1.98 eV. Of that relaxation, 0.36 eV is the correction for the cell's size, mostly for the ions' polarisation beyond it. The motion and its forces are only those within the cell. By the forces that set off that motion, the phonons' mean energy is 48 meV, and so the Huang–Rhys factor is 29. That makes the band 0.61 eV wide at half its height in the cold, and 0.71 eV at 300 K. The two states' parabolas cross 0.70 eV up, which is the classical barrier to capture without light. Any error in HSE06's gap passes into these energies."], "on_the_method": {"known_error": "This sort of defect wasn't checked systematically, but donors' levels deeper than 0.1 eV were 0.4 eV from measured ones on average, and anion vacancies' 0.6 eV; formation energies were 0.5 eV off for Schottky and Frenkel pairs, nearly all in halides, and a like calculation of neutral oxygen vacancies was 0.8 eV off."}}, "run_times": {"this_property": ["Our DFT code, r²SCAN single point (20 atoms, 32 k-points): 8 s on 4 vCPUs (Intel Xeon).", "Our DFT code, HSE06 single point with band energies (20 atoms, 3×3×3 k-mesh, bands at 1 k-point): 30 s on 16 vCPUs (Intel Xeon).", "Our DFT code, r²SCAN single point with band energies (20 atoms, 4×4×4 k-mesh, bands at 4 k-points): 12 s on 4 vCPUs (Intel Xeon).", "Our DFT code, r²SCAN DFPT Γ-point phonons, permittivity and Born charges with their ground state (20 atoms, 32 k-points, 128-point k-mesh for the field's response in a reduced basis): 5.6 min on 16 vCPUs (Intel Xeon).", "pydefect, finite-size charge corrections, 15 runs: 2 to 4 s each on 4 vCPUs, summing to 38 s.", "Its runs, timed or not, include those on the perfect crystal, and any on an element, but not those behind its hull of competing phases."]}}